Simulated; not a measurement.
{"property": "migration barrier of a dopant or an impurity", "host": "Ge", "host_structure": "diamond-cubic", "guest": "Br", "defect": "interstitial Br", "charge": 1, "unpaired_electrons": 0, "choice_of_charge": "A rough first look in r²SCAN tried the charges +1 and −1, and set aside −1, for which it had no lowest form that held its carriers. This one was taken as the only one left. It needn't be the stable one at a given Fermi level.", "definition": "The highest point of the lowest path that was found on which the guest can travel without end in at least one direction, counted from the defect's lowest form (a form is a relaxed local minimum), at a fixed charge and spin. As for diffusion in equilibrium, the path needn't pass through that form, though a guest that starts there has to get out of it first. The guest may take a host atom's site while that atom stays beside it (within 3.3 Å for the lowest form, unless the path has a lower one, and about 4.7 Å on the way, or 0.3 Å more in the larger cell). It leaves out the energy to form the defect, and any trapping at others.", "method": "Plane-wave PAW DFT in our DFT code, on the host's r²SCAN lattice, with the supercell fixed and all atoms free. Forms were relaxed from many starts and joined by climbing-image elastic bands, in r²SCAN at 420 eV, in 64 sites with 2×2×2 k-points. The search then went on from its low forms and hops in 216 sites with one mean-value k-point. In all it took 36 relaxations and 50 bands in r²SCAN. r²SCAN's barrier is from single points on the deciding structures, at 520 eV with 2×2×2 k-points. HSE06's adds to each of those the change from r²SCAN to HSE06 in the 64-site cell, where both relaxed the forms and the bands. HSE06 had no search of its own. The barrier has no spin polarisation. Single points at 420 eV, with the searches' k-points, then tested the lowest form and the highest saddle against r²SCAN's triplet and, if that lay under 2.5 eV above, against a start with opposite spins. Warnings about magnetism can come from those. A charged cell has a uniform background, and no correction, which would nearly cancel in a barrier. There is no zero-point, thermal, spin–orbit or added dispersion term.", "known_errors": "Against measured barriers of interstitials, r²SCAN missed 13 in covalent semiconductors, mostly silicon, by 0.11 eV on average (at worst 0.75 too low); 5 of H, Li and He in TiO₂, SnO₂ and In₂O₃ by 0.42 eV on average (at worst 1.15 too low); and 10 loosely measured ones, most in nitrides, by 0.43 eV on average (at worst 1.15 too low). HSE06 did about as well. None was of a halogen or in HfO₂, ZrO₂ or Al₂O₃, and a measured barrier can include trapping or be along a harder direction. The search can miss a lower form or path. A second one, with other random starts and twice the effort, moved 3 of 97 barriers by over 0.1 eV. VASP, on the same structures, came within 0.02 eV of 18 r²SCAN barriers of closed-shell defects in hosts with a gap, on average, and 0.11 at worst.", "migration_barrier_eV": {"r2SCAN": 1.66, "HSE06": 1.78}, "r2SCAN_barrier_is_for_travel": "in all three dimensions", "directions": {"about": "These are r²SCAN's as relaxed, and those by extent count from form A. Directions and planes are in the conventional cell, and stand for their equivalents, which together may span more dimensions than one path does. All but the lowest had a lighter search, and so are upper bounds.", "r2SCAN_barriers_by_extent_of_travel_eV": {"in all three dimensions": 1.65}}, "path": {"about": "Structures and energies here are r²SCAN's as relaxed, before the final single points, and energies count from form A. A letter stands for all of a form's copies by symmetry, and a hop may be taken either way. Up to five of the lowest forms are listed, with those on the path. Other atoms than those named may lie well off their sites. A hop's end can differ from its form's energy, since with few k-points the copies do, and since nearly alike structures count as one form.", "forms": {"A": {"r2SCAN_energy_eV": 0.0, "is": "Br between the sites. Nearest to the guest are 2 Ge at 2.37 to 2.38 Å and 1 Ge at 2.94 Å."}, "B": {"r2SCAN_energy_eV": 2.41, "is": "Br between the sites. Nearest to the guest are 4 Ge at 2.63 to 2.65 Å and 6 Ge at 2.92 to 2.94 Å."}}, "hops": [{"hop": 1, "between": ["A", "A"], "largest_moves": "Br by 2.5 Å and Ge by 1.6 Å", "r2SCAN_energies_along_it_eV": [0.0, -0.02, 0.0, 0.02, 0.52, 1.65, 1.16, 0.69, 0.19, 0.18], "is_the_highest": true}], "a_sequence_of_hops_that_repeats": [1], "at_the_highest_saddle": "Nearest to the guest are 2 Ge at 2.39 to 2.44 Å and 1 Ge at 2.69 Å."}, "r2SCAN_as_relaxed_by_sites_in_the_supercell_eV": {"64": 1.59, "216": 1.65, "64, for the larger cell's form and saddle": 1.59}, "structures": {"about": "The cells are the host's r²SCAN ones. The atoms are those within 4.5 Å of the guest, in Å from it, as r²SCAN relaxed them. The saddle needn't lie beside the lowest form.", "space_group": "Fd-3m (227)", "conventional_cell_ang": [[5.675, 0.0, 0.0], [0.0, 5.675, 0.0], [0.0, 0.0, 5.675]], "supercell_ang": [[0.0, -17.025, 0.0], [-17.025, 0.0, 0.0], [0.0, 0.0, -17.025]], "lowest_form": ["Br 0.00 0.00 0.00", "Ge -1.95 -0.65 -1.18", "Ge 0.54 1.86 1.38", "Ge -0.04 -1.82 -2.31", "Ge 1.70 -0.06 2.49", "Ge 2.88 -1.52 0.83", "Ge 1.43 -2.97 -0.64", "Ge 1.61 2.91 -0.56", "Ge -2.97 -1.68 0.77", "Ge 2.83 1.28 -1.98", "Ge 1.40 -0.15 -3.45", "Ge -2.93 1.33 -2.17", "Ge -1.36 -2.93 2.18", "Ge 0.06 -1.49 3.64", "Ge -1.44 2.83 2.34", "Ge 4.30 -0.12 -0.60", "Ge 0.03 -4.39 0.78"], "highest_saddle": ["Br 0.00 0.00 0.00", "Ge -0.08 2.39 -0.07", "Ge -1.70 -0.50 -1.68", "Ge 1.90 0.03 1.91", "Ge 0.19 -1.56 -2.82", "Ge -2.83 -1.56 0.20", "Ge 3.11 -1.36 0.26", "Ge 0.25 -1.36 3.12", "Ge 1.63 -2.77 -1.18", "Ge -1.19 -2.77 1.64", "Ge 1.85 3.10 -1.27", "Ge -1.28 3.10 1.87", "Ge -2.59 1.57 -2.58", "Ge 0.22 -4.20 0.23", "Ge 3.07 1.45 -2.59", "Ge -2.61 1.45 3.09", "Ge 1.61 0.06 -4.03", "Ge -4.04 0.06 1.62"]}, "warnings_in_any_run_including_those_set_aside": {"cutoff_below_recommended": "The cutoff of 420 eV is below the recommended 500 eV.", "lost_moment": "An atom or the cell lost its initial magnetic moment.", "neb_end_point": "The last end point has a residual force of 0.0873 eV/Å, so the barrier from this end point is underestimated."}, "run_times": ["a first look at one charge, with several r²SCAN relaxations side by side, in our DFT code (65 atoms): 478 s on 16 vCPUs (AMD EPYC).", "a stretch of the search, which is many r²SCAN relaxations and elastic bands, in our DFT code, 4 runs (65 atoms): 1,656 to 6,268 s each on 16 vCPUs (AMD EPYC, Intel Xeon).", "r²SCAN single point, in our DFT code, 2 runs (65 atoms): 64 to 92 s each on 16 vCPUs (AMD EPYC).", "a stretch of the search, which is many r²SCAN relaxations and elastic bands, in our DFT code, 2 runs (217 atoms): 5,119 to 7,013 s each on 32 vCPUs (AMD EPYC).", "r²SCAN single point, at the higher cutoff and on the finer mesh, in our DFT code, 3 runs (217 atoms): 476 to 644 s each on 16 vCPUs (AMD EPYC).", "relaxations in r²SCAN and then in HSE06, in our DFT code (65 atoms): 344 s on 16 vCPUs (AMD EPYC).", "elastic bands in r²SCAN and then in HSE06, with their ends' relaxations, in our DFT code, 2 runs (65 atoms): 2,074 to 2,457 s each on 16 vCPUs (AMD EPYC).", "elastic bands in r²SCAN and then in HSE06, with their ends' relaxations, in our DFT code (65 atoms): 1,727 s on 32 vCPUs (AMD EPYC).", "HSE06 single point, in our DFT code (65 atoms): 552 s on 16 vCPUs (AMD EPYC).", "r²SCAN single points that test a closed shell against spin-polarised states, in our DFT code (217 atoms): 705 s on 32 vCPUs (AMD EPYC).", "r²SCAN and HSE06 single points that test a closed shell against spin-polarised states, in our DFT code, 2 runs (65 atoms): 1,886 to 1,951 s each on 16 vCPUs (AMD EPYC)."]}